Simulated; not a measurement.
{"formula": "Ba3InSb3", "space_group": "Cmce", "property": "Bader charges", "method": {"name": "r²SCAN+rVV10, with Bader's analysis of the density", "program": "our DFT code", "known_error": "In our tests on over 100 crystals, our DFT code's and VASP's mean charges of an element differed by 0.01 e in the median, and by about 0.3 e at most, in perchlorates, where our DFT code's match a calculation with all the electrons."}, "notes": ["Sites are numbered by element in the order of the structure's list, and are given only where an element's atoms differ by 0.05 e or more.", "A Bader charge is not an oxidation state: in a salt it's usually smaller, and in an alloy it also counts how the atoms share the space.", "Our own script averages the atoms' charges, and gives any maximum of the density on a bond between two like atoms of a non-metal or metalloid to those atoms.", "The values leave out spin–orbit coupling.", "The remaining notes are on the crystal's structure and ground state.", "The ground state's band edges weren't searched for again with spin–orbit coupling, so its gap with that may be too wide. The ground state's two gaps alone don't show whether spin–orbit coupling has inverted the bands.", "With spin–orbit coupling a gap in r²SCAN+rVV10 is usually too narrow, unless the bands are inverted, so it needn't be nearer the real one than the gap without."], "caution": "The crystal's structure or ground state is in some doubt; see the notes after the results.", "structure": {"cell": {"a": 21.546, "b": 7.298, "c": 14.285}, "sites": [["Ba", "8f", 0, 0.1905, 0.1455], ["Ba", "16g", 0.1753, 0.1972, 0.8707], ["In", "8d", 0.4127, 0, 0], ["Sb", "8f", 0, 0.2144, 0.3924], ["Sb", "16g", 0.1615, 0.2138, 0.6239]], "relaxed_in": "r²SCAN+rVV10", "starting_structure": "a calculated one from the Alexandria database"}, "values": {"mean_charges_e": {"Ba": 1.33, "In": 0.27, "Sb": -1.42}, "charges_of_unlike_sites_e": {"Sb1": -1.26, "Sb2": -1.49}, "mean_basin_volumes_Å3": {"Ba": 31.4, "In": 23.5, "Sb": 54.3}}, "ground_state": {"method": "r²SCAN+rVV10", "program": "our DFT code", "energy_above_hull_meV_per_atom": 0, "magnetic_order": "none"}, "notes_on_the_results": {"notes": ["The remaining notes are on the crystal's structure and ground state.", "In r²SCAN+rVV10, a gap as narrow as this crystal's is often half the real one, or less."]}, "run_times": {"this_property": ["Our DFT code, r²SCAN+rVV10 single point with Bader charges (28 atoms, 45 k-points): 39 s on 16 vCPUs (AMD EPYC)."]}}